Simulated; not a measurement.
{"formula": "GdYO2", "space_group": "R-3m", "property": "a calculation that gave no result", "of": {"calculation": "the spins' linear response", "settings": {"transition": "Néel", "functional": "r2SCAN"}}, "method": {"name": "the spins' linear response, for the crystal as relaxed in r²SCAN", "program": "dft"}, "notes": ["The remaining notes are on the crystal's structure and ground state.", "A non-collinear magnetic order, of which none was calculated, may be lower.", "Without a U, r²SCAN can turn an insulating oxide or halide with moments into a metal.", "r²SCAN can choose the wrong magnetic order in a metal."], "caution": "The crystal's structure or ground state is in some doubt; see the notes after the results.", "structure": {"cell": {"a": 3.586, "c": 19.66}, "sites": [["Gd", "3a", 0, 0, 0], ["Y", "3b", 0, 0, 0.5], ["O", "6c", 0, 0, 0.1136]], "relaxed_in": "r²SCAN", "starting_structure": "a calculated one from the Alexandria database"}, "ground_state": {"method": "r²SCAN", "program": "dft", "energy_above_hull_meV_per_atom": 103, "magnetic_order": "antiferromagnetic"}, "notes_on_the_results": {"notes": ["The calculation in r²SCAN gave no ordering temperature. The response couldn't be completed, as happens where a moment dies on the finer mesh or the state is unstable, so there are no values.", "The remaining notes are on the crystal's structure and ground state.", "In its magnetic order, a distortion strains the crystal by up to 0.3%, which is averaged out in the structure that is given."]}, "run_times": {"this_calculation": ["r²SCAN single point (8 atoms, 120 k-points, spin-polarised, light settings): 17 s on 4 vCPUs (AMD EPYC).", "r²SCAN single point with exchange couplings, stopped by an error (8 atoms, 640 k-points, spin-polarised): 3.7 min on 16 vCPUs (AMD EPYC).", "Together these used 61 vCPU-minutes."]}}